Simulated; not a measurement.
{"formula": "CoPSe", "space_group": "Pbca", "property": "point defect", "of": {"defect": "P vacancy"}, "method": {"name": "DD-RSH-CAM supercell at one k-point, with the atoms held where r²SCAN left them after a search in PBEsol, and corrected for its size", "program": "VASP 6.6.1, with our DFT code for the band gap and the permittivities, and pydefect 0.10.1 for the correction"}, "notes": ["Charges from +3 to −3 were calculated, in a supercell of 96 atoms whose images lie 11.3 Å apart. There, at one mean-value k-point, away from Γ, VASP relaxed 21 defect structures with PBEsol, and then, with r²SCAN, the best at each charge that the defect held. A relaxation stops, often at its first step in the second functional, once it is predicted to gain under 4 meV more in the first or 8 meV in the second, and that gain is counted. One that runs out of steps may have up to 50 meV left. The size correction (after Kumagai and Oba) uses a static permittivity of 22 to 23 by axis.", "VASP then ran DD-RSH-CAM on four of the defect's structures and on the perfect cell, with the atoms held. Those are the states that were stable in r²SCAN or might become so, and the hybrid hasn't tested any other charge. The valence-band top is the perfect cell's highest level, moved by r²SCAN's step from its k-point to the true top, and the gap of 1.7 eV is DD-RSH-CAM's by our DFT code. DD-RSH-CAM's share of exact exchange falls from 100% at short range to 5% at long range, which is the inverse of the crystal's electronic permittivity, and is half way between at 0.3 Å. Where a band edge is made of d levels whose shell isn't full, DD-RSH-CAM's gap can be far too wide: by 1 to 3 eV in the monoxides from MnO to NiO (Liu et al., 2020, J. Phys.: Condens. Matter 32, 015502). In our tests it is 0.7 eV too wide in TiO₂, whose shell is empty, and in LiCoO₂, whose cobalt has no moment, it is 6.5 eV where HSE06 gives 4.2."], "caution": "Some of these results are doubtful; see the notes after them.", "structure": {"cell": {"a": 5.577, "b": 5.659, "c": 11.191}, "sites": [["Co", "8c", 0.0135, 0.1787, 0.1198], ["P", "8c", 0.1264, 0.6807, 0.5648], ["Se", "8c", 0.1184, 0.0703, 0.3237]], "relaxed_in": "r²SCAN", "starting_structure": "a calculated one from the Materials Project"}, "values": {"stable_charges": null, "transition_levels": null}, "ground_state": {"method": "r²SCAN", "program": "our DFT code", "energy_above_hull_meV_per_atom": 0, "magnetic_order": "none"}, "notes_on_the_results": {"notes": ["Its levels in DD-RSH-CAM aren't settled, since not every run finished soundly.", "Counting from the valence-band top, the study from r²SCAN's energies, in HSE06's gap of 1.5 eV, has (+1/0) at 0.29 eV; (0/−1) at 0.66 eV; (−1/−2) at 0.81 eV. That puts (+1/0) 1.18 eV, (0/−1) 0.80 eV and (−1/−2) 0.65 eV below HSE06's conduction-band bottom. Not all of that study's levels are settled.", "These further numbers aren't settled. DD-RSH-CAM has only a state at a charge of +1, and so no level.", "The remaining notes are on the crystal's structure and ground state.", "At its size, the gap in r²SCAN is typically 20 to 40% too narrow, by our tests, and can be under half the real one."], "on_the_method": {"known_error": "This sort of defect wasn't checked systematically, but donors' levels deeper than 0.1 eV were 0.4 eV from measured ones on average, and anion vacancies' 0.2 eV."}}, "run_times": {"this_property": ["Our DFT code, r²SCAN DFPT permittivity and Born charges with their ground state (24 atoms, 64 k-points, further k-points of its own for the field's response): 2.4 min on 16 vCPUs (Intel Xeon).", "Our DFT code, RPA@r²SCAN dielectric matrix at one q-point with its ground state (24 atoms, 2 k-points, 1,473 empty bands, 150 eV screening cutoff): 75 s on 16 vCPUs (Intel Xeon).", "Our DFT code, DD-RSH-CAM single point (24 atoms, 75 k-points): 12 min on 16 vCPUs (Intel Xeon).", "Our DFT code, DD-RSH-CAM's screened stand-in single point with band energies (24 atoms, 75 k-points, bands at 6 k-points): 8.7 min on 32 vCPUs (Intel Xeon).", "Our DFT code, r²SCAN single point (24 atoms, 24 k-points): 16 s on 4 vCPUs (Intel Xeon).", "Our DFT code, HSE06 single point with band energies (24 atoms, 75 k-points, bands at 6 k-points): 9.3 min on 32 vCPUs (Intel Xeon).", "Our DFT code, r²SCAN single point with band energies (24 atoms, 64 k-points, bands at 4 k-points): 47 s on 4 vCPUs (Intel Xeon).", "Our DFT code, r²SCAN DFPT Γ-point phonons, permittivity and Born charges with their ground state (24 atoms, 64 k-points, further k-points of its own for the field's response): 4.0 min on 16 vCPUs (Intel Xeon).", "pydefect, finite-size charge corrections, 26 runs: 1 to 3 s each on 4 vCPUs, summing to 57 s.", "Its runs, timed or not, include those on the perfect crystal, and the semilocal search for the defect's structures."]}}